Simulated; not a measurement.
{"formula": "NbON", "space_group": "P2_1/c", "property": "point defect", "of": {"defect": "N on O's site"}, "method": {"name": "r²SCAN supercell at one k-point, searched from several starting structures in PBEsol, relaxed in VASP, given its energies by single points in our DFT code, corrected for its size, and set against HSE06's band edges", "program": "VASP 6.6.1 for the supercells' structures, with our DFT code for their energies, our DFT code for the band edges and the permittivity, and pydefect 0.10.1 for the correction", "known_error": "This sort of defect wasn't checked systematically, but donors' levels deeper than 0.1 eV were 0.4 eV from measured ones on average, and anion vacancies' 0.6 eV; formation energies were 0.5 eV off for Schottky and Frenkel pairs, nearly all in halides, and a like calculation of neutral oxygen vacancies was 0.8 eV off. All those tests but the oxygen vacancies' had VASP's energies for the supercells, and not our DFT code's. The cells weren't relaxed again in our DFT code, which would usually change the energies only slightly. A capture's relaxation and emission peak are more sensitive to that."}, "notes": ["Charges from +1 to −1 were calculated, in a supercell of 96 atoms whose images lie 10.4 Å apart. There, at one mean-value k-point, away from Γ, VASP relaxed eight defect structures with PBEsol, and then, with r²SCAN, the best at each charge that the defect held. A relaxation stops, often at its first step in the second functional, once it is predicted to gain under 4 meV more in the first or 8 meV in the second, and that gain is counted. One that runs out of steps may have up to 50 meV left. The size correction (after Kumagai and Oba) uses a static permittivity of 22 to 40 by axis.", "Only the nearest neighbours are listed, so longer bonds may be left out. In such a compound of Nb, HSE06's gap may be too wide as well as too narrow, and the levels' depths err with it. The edges' error also passes into the formation energies of charged states, and of those with a shallow or localised carrier.", "The remaining notes are on the crystal's structure and ground state.", "The gap in r²SCAN is typically 20 to 30% too narrow, by our tests."], "caution": "Some of these results are doubtful; see the notes after them.", "values": {"host_band_gap_eV": 2.76, "stable_charges": null, "transition_levels": [{"charges": "0/-1", "above_valence_band_eV": 0.83, "below_conduction_band_eV": 1.94}], "formation_energy_with_fermi_level_at_valence_band_top_eV": {"0": 2.4, "-1": 3.23}, "formation_energy_with_fermi_level_in_mid_gap_eV": 1.85, "growth_for_these_energies": {"chemical_potentials_from_elements_at_0_K_eV": {"N": -0.8, "O": -3.3}, "in_equilibrium_with": ["solid Nb₅N₆ from the Materials Project", "solid Nb₁₂O₂₉ from the Materials Project"]}, "unpaired_electrons": {"0": 1, "-1": 0}, "capture_of_a_carrier": {"charge_before": 0, "captures": "electron", "zero_phonon_line_eV": 1.94, "relaxation_energy_eV": 0.51, "mean_phonon_energy_meV": 57, "huang_rhys_factor": null, "classical_barrier_to_nonradiative_capture_eV": null, "emission_peak_if_radiative_eV": 1.43, "emission_width_at_300_K_eV": 0.45}}, "structure": {"cell": {"a": 4.982, "b": 5.04, "c": 5.197, "beta": 99.72}, "sites": [["Nb", "4e", 0.2074, 0.0483, 0.2804], ["O", "4e", 0.4394, 0.1782, 0.6503], ["N", "4e", 0.0547, 0.7451, 0.5253]], "relaxed_in": "r²SCAN", "starting_structure": "a measured one from the Crystallography Open Database"}, "ground_state": {"method": "r²SCAN", "program": "our DFT code", "energy_above_hull_meV_per_atom": 0, "magnetic_order": "none"}, "notes_on_the_results": {"notes": ["Aligned by the mean electrostatic potential, HSE06's valence-band top lies 0.52 eV below r²SCAN's, and its conduction-band bottom 0.29 eV above r²SCAN's, whose gap is 1.95 eV with the supercell's settings. Unless it is said below, a deep level stays put while those edges move, so its depth changes by that edge's shift.", "The formation energies and levels are from single points in our DFT code with r²SCAN, at the same k-point, on the structures that VASP relaxed: the perfect cell's and the defect's at charges of +1, 0 and −1, and also as the trapped hole distorts it. The elements' energies are our DFT code's too, as the chemical potentials are. The structures, the spins, the orbitals that decide which states count and the relaxation that follows a capture are VASP's. So are r²SCAN's own gap and band edges above.", "It isn't clear whether one of its orbitals shifts with a band edge from r²SCAN to HSE06, which leaves its donor level (between 2.46 and 2.76 eV below the conduction-band bottom) unsettled.", "At a charge of −1, it has 3 Nb at 1.93 to 2.14 Å, where O had 3 Nb at 1.99 to 2.17 Å. At a charge of 0, with one unpaired electron and 52% of the atoms' spin on one N, it has 3 Nb at 2.02 to 2.20 Å, where O had 3 Nb at 1.99 to 2.17 Å.", "By these energies the crystal can't form from N₂ and O₂ at 1000 K and 1 bar (−1.03 eV for N and −1.10 eV for O), so the growth that needs the least of those gases is taken, whether or not it is the best.", "At a charge of 0 the defect can capture an electron from the conduction-band bottom, which frees 1.94 eV. The atoms then move, by 1.4 amu^½ Å in mass-weighted distance, and give 0.51 eV to phonons, so the emission peaks at 1.43 eV. Of that relaxation, 0.14 eV is the correction for the cell's size, mostly for the ions' polarisation beyond it. The motion and its forces are only those within the cell. By the forces that set off that motion, the phonons' mean energy is 57 meV. That makes the band 0.40 eV wide at half its height in the cold, and 0.45 eV at 300 K. The classical barrier to capture and the Huang–Rhys factor are too sensitive to the small forces that were left on the initial structure to be given. Any error in HSE06's gap passes into these energies. Stiff modes rule the phonons' mean energy, so a Huang–Rhys factor made from it would be a lower bound. In our tests in GaN, this method's emission peaks were 0.15 to 0.9 eV too low.", "These numbers aren't settled, and are only for information. With the Fermi level at the valence-band top, the formation energy came out at 3.15 eV at a charge of +1.", "With two or more holes, this defect may have a lower structure than the search found, since the atoms around it can then bond or move in more ways than were tried. So the values that this is likeliest to change aren't given, and the others are for the structures that were found."]}, "run_times": {"this_property": ["Our DFT code, r²SCAN single point, 6 runs: from 10 s (12 atoms, 80 k-points) to 66 s (96 atoms, 1 k-point) on 4 vCPUs (Intel Xeon), summing to 3.5 min.", "Our DFT code, HSE06 single point with band energies (12 atoms, 80 k-points, bands at 5 k-points): 65 s on 16 vCPUs (AMD EPYC).", "Our DFT code, r²SCAN single point with band energies, 2 runs (12 atoms, 160 k-points): 11 s (bands at 4 k-points) and 14 s (bands at 18 k-points) on 4 vCPUs.", "Our DFT code, r²SCAN DFPT Γ-point phonons, permittivity and Born charges with their ground state (12 atoms, 120 k-points, further k-points of its own for the field's response): 26 s on 16 vCPUs (AMD EPYC).", "pydefect, finite-size charge corrections, 17 runs: 2 to 5 s each on 4 vCPUs, summing to 59 s.", "Its runs, timed or not, include those on the perfect crystal, and any on an element, but not those behind its hull of competing phases."]}}